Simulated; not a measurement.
{"formula": "NiPd3O6", "space_group": "Cmmm", "property": "electric field gradients and quadrupole couplings", "method": {"name": "r²SCAN+U (U = 2.4 eV on Ni)", "program": "our DFT code", "known_error": "In our tests on 74 crystals, none a known magnet or with a U, 83 quadrupole couplings lay typically 10% from the measured ones, but small ones can be far off, and in four salts with nearly degenerate d orbitals Fe's Mössbauer splittings were mostly 1.6 to 3 times too large."}, "notes": ["The gradients are for atoms at rest. Vzz is the tensor's principal value of largest size. A coupling is the size of eQVzz/h, for the isotope's tabulated quadrupole moment Q (Stone, IAEA, INDC(NDS)-0833, 2021). A site's number counts its element's sites in the structure's order.", "The gradient at Ni is less sure than the known error says. In our repeats of gradients over 0.3 × 10²¹ V/m² that passed our other checks, our DFT code's and VASP's sizes differed by over a quarter at 17 of 48 sites of Ni and 12 of 44 of Ir, against 4% of all others.", "The gradients are those of the magnetic state, whose order, uneven filling of the orbitals or slight distortion can give a site a gradient or an asymmetry that the structure's symmetry forbids. Where it makes a site's atoms differ, the largest is given. An NQR line leaves out the hyperfine field of that order, which would split it.", "The remaining notes are on the crystal's structure and ground state.", "In our tests on oxides of divalent Mn or Ni, the gap in r²SCAN with a U was mostly too narrow, by up to 1.8 eV.", "r²SCAN+U can choose the wrong magnetic order, or give one to a crystal that really has none."], "caution": "Some of these results are doubtful; see the notes after them.", "values": {"sites": {"Ni": {"Vzz_1e21_V_per_m2": 8.65, "asymmetry": 0.43, "isotope": "61Ni", "quadrupole_coupling_size_MHz": 33.9, "highest_NQR_line_MHz": 17.5}, "Pd1": {"Vzz_1e21_V_per_m2": null}, "Pd2": {"Vzz_1e21_V_per_m2": null}, "O1": {"Vzz_1e21_V_per_m2": -11.4, "asymmetry": 0.57, "Vzz_axis": "along c", "isotope": "17O", "quadrupole_coupling_size_MHz": 7.09, "highest_NQR_line_MHz": 2.01}, "O2": {"Vzz_1e21_V_per_m2": -10.4, "asymmetry": 0.15, "Vzz_axis": "at 69° to its shortest bond (to Pd)", "isotope": "17O", "quadrupole_coupling_size_MHz": 6.47, "highest_NQR_line_MHz": 1.93}}}, "structure": {"cell": {"a": 7.149, "b": 9.861, "c": 3.096}, "sites": [["Ni", "2a", 0, 0, 0], ["Pd", "2b", 0.5, 0, 0], ["Pd", "4f", 0.25, 0.25, 0.5], ["O", "4j", 0, 0.1474, 0.5], ["O", "8p", 0.2079, 0.3735, 0]], "relaxed_in": "r²SCAN+U (U = 2.4 eV on Ni)", "starting_structure": "a calculated one from the Alexandria database"}, "ground_state": {"method": "r²SCAN+U", "program": "our DFT code", "energy_above_hull_meV_per_atom": 0, "magnetic_order": "antiferromagnetic"}, "notes_on_the_results": {"notes": ["In 10²¹ V/m², Vzz comes out as −2.26 (asymmetry 0.31) at Pd1 and +0.85 (asymmetry 0.39) at Pd2. That isn't given as a value, since it's what is left of large parts that cancel, on which our codes have disagreed.", "By Löwdin's projections, O1's p orbital along the axis of Vzz holds 1.84 electrons, and the two across it 1.56 each on average; O2's p orbital along the axis of Vzz holds 1.80 electrons, and the two across it 1.54 each on average. These counts move charge from anions to cations, so they compare only between sites with like neighbours, and to about 0.03 electron. In our tests such counts followed large changes of a gradient, but not always those of about 10%.", "The remaining notes are on the crystal's structure and ground state.", "The electrons with a U may settle in several states, and this is the lowest that a search found in this cell."]}, "run_times": {"this_property": ["Our DFT code, r²SCAN+U single point with electric field gradients (20 atoms, 180 k-points, spin-polarised): 18 s on 16 vCPUs (AMD EPYC).", "Our DFT code, r²SCAN+U single point (20 atoms, 180 k-points, spin-polarised): 23 s on 16 vCPUs (AMD EPYC).", "Together these used 11 vCPU-minutes."]}}